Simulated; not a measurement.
{"formula": "Ca6AsN2I3", "space_group": "C2/m", "property": "refractive index and optical absorption", "method": {"name": "r²SCAN+rVV10 by independent particles, moved to HSE06's gap, without excitons, local fields, phonons or spin–orbit coupling", "program": "dft", "known_error": "In our tests on 54 crystals with direct gaps over 1.2 eV, it missed the refractive index measured below the gap by 3% on average, while Abbe numbers were about a quarter too high, and absorption near the edge was often only half the measured."}, "notes": ["If p, d or f levels of I form a band edge, spin–orbit coupling mixes them, which can brighten a weak or forbidden transition, though not one that parity forbids.", "The onsets share the error of HSE06's gap. In our tests on 150 semiconductors to which it gave 1 to 4 eV, HSE06 missed the measured gap by 0.3 eV on average, and was up to about 1 eV too narrow in ionic ones.", "Coordinates of k are in the reciprocal axes of the conventional cell.", "The remaining notes are on the crystal's structure and ground state.", "The gap in r²SCAN+rVV10 is typically 20 to 30% too narrow, by our tests."], "structure": {"cell": {"a": 6.862, "b": 11.879, "c": 7.686, "beta": 107.3}, "sites": [["Ca", "4i", 0.3128, 0, 0.8279], ["Ca", "8j", 0.2429, 0.1852, 0.1736], ["As", "2a", 0, 0, 0], ["N", "4g", 0, 0.3334, 0], ["I", "2d", 0, 0.5, 0.5], ["I", "4h", 0, 0.1625, 0.5]], "relaxed_in": "r²SCAN+rVV10", "starting_structure": "a calculated one from the Alexandria database"}, "values": {"refractive_index_at_long_wavelengths": 2.32, "electronic_permittivity": 5.38, "refractive_index_at_589_nm": 2.48, "refractive_index_at_589_nm_by_polarisation": {"along b": 2.47, "along a": 2.47, "perpendicular to the ab plane": 2.5}, "birefringence_at_long_wavelengths": 0.036, "birefringence_at_589_nm": 0.03, "abbe_number": 9.6, "onset_of_direct_absorption_at_1_per_μm_eV": 2.98, "onset_above_band_gap_eV": 0.14, "onset_of_direct_absorption_at_10_per_μm_eV": 3.29, "direct_absorption_at_589_nm_per_μm": 0, "efficiency_of_an_ideal_solar_cell_0.5_μm_thick_by_direct_absorption_percent": 4.8}, "ground_state": {"method": "r²SCAN+rVV10", "program": "dft", "energy_above_hull_meV_per_atom": 34, "magnetic_order": "none"}, "notes_on_the_results": {"notes": ["Every transition is moved up by 0.53 eV, which makes the least direct gap 2.85 eV, as in HSE06. That is also its band gap, to within 0.02 eV.", "The transition across r²SCAN+rVV10's least direct gap, at the zone-boundary point k = (0, 1, 0), is forbidden or nearly so: its Kane energy 2|p|²/m is under 0.01 eV. The first transition at that point whose mean Kane energy is 1 eV or more lies 0.75 eV higher.", "The polarisations' onsets lie close together: their spread, from where one reaches 1 per μm to where all do, is 0.08 eV.", "Up to 10 eV, the mean ε₂, smoothed by 0.1 eV, has peaks of 7.0 at 4.7 eV and 7.7 at 7.5 eV.", "Sunlight (AM1.5G) offers 2.8 mA/cm² above the band gap of 2.84 eV, of which a film 500 nm thick on a mirror, with no reflection at its front, absorbs 2.1. With only the radiative loss of a perfect absorber with that gap, a film's efficiency would be 4.8%."]}, "run_times": {"this_property": ["HSE06 single point with band energies (12 atoms, 36 k-points, bands at 4 k-points): 31 s on 16 vCPUs (Intel Xeon).", "r²SCAN+rVV10 single point with independent-particle optics (12 atoms, 63 k-points, 153 bands, k·p interpolation between the k-points): 1.9 min on 4 vCPUs (Intel Xeon).", "r²SCAN+rVV10 single point with independent-particle optics (12 atoms, 63 k-points, 1 k-point for the optics, 52 empty bands): 66 s on 4 vCPUs (Intel Xeon).", "Together these used 20 vCPU-minutes."]}}